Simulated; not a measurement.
{"formula": "Sc2Se3", "space_group": "R-3m", "property": "one free layer's structure and bands, and the energy to peel it off the crystal", "method": {"name": "r²SCAN+rVV10, with HSE06 for the gap that is marked so", "program": "dft", "known_error": "In our tests its exfoliation energies lay within the wide scatter of measurements for three crystals and 35% under the one measurement for a fourth, the gaps of 11 monolayers were on average a fifth narrower than tunnelling spectra give on a substrate (which itself narrows them), and the ionisation energies of three dichalcogenides were within 0.15 eV of the usual values on a substrate, so that with the narrow gaps their affinities came out 0.4 to 0.6 eV too large, while wide-gap BN's ionisation energy was 1.5 eV too small. Those tests were all without HSE06."}, "notes": ["The layer's values leave out spin–orbit coupling.", "The shortest contact between the crystal's layers is Se–Se.", "The layer was relaxed with about 14 Å of vacuum between its images, keeping its symmetry, and wasn't tested for distortions or unstable vibrations. Its cell is converged to about 0.3% by its stress, with any steps made between relaxations in fixed cells.", "The space group and the ground state are the bulk crystal's, as are the sizes of the errors in the later notes, though their warnings about the method hold for the layer too.", "The remaining notes are on the crystal's structure and ground state.", "The gap in r²SCAN+rVV10 is typically 20 to 30% too narrow, by our tests."], "caution": "Some of these results are doubtful; see the notes after them.", "structure": {"free_layer": {"layer_group_in_its_standard_setting": "p-3m1", "cell": {"a": 3.857, "b": 3.857, "gamma": 120.0}, "columns": ["element", "x", "y", "height_Å"], "atoms": [["Sc", 0.3333, 0.6667, -1.777], ["Sc", 0.6667, 0.3333, 1.777], ["Se", 0.6667, 0.3333, -3.112], ["Se", 0.0, 0.0, 0.0], ["Se", 0.3333, 0.6667, 3.112]], "relaxed_in": "r²SCAN+rVV10"}, "bulk_crystal": {"cell": {"a": 3.857, "c": 29.752}, "sites": [["Sc", "6c", 0, 0, 0.2737], ["Se", "3a", 0, 0, 0], ["Se", "6c", 0, 0, 0.4379]], "relaxed_in": "r²SCAN+rVV10", "starting_structure": "a calculated one from the Open Quantum Materials Database"}}, "values": {"exfoliation_energy_meV_per_Å2": 11.6, "exfoliation_energy_meV_per_atom": 30, "exfoliation_energy_from_a_better_stacking_meV_per_Å2": 17.7, "layer_band_gap_eV": 1.78, "layer_gap_is_direct": false, "layer_least_direct_gap_eV": 2.28, "layer_valence_top_at": "Γ", "layer_conduction_bottom_at": "M", "layer_band_gap_hse06_eV": 2.3, "layer_ionisation_energy_eV": 6.68, "layer_electron_affinity_eV": 4.89, "layer_magnetic_order": "none", "layer_thickness_between_outermost_nuclei_Å": 6.22, "layer_strain_when_freed_percent": 0.0, "layer_spacing_in_the_crystal_Å": 9.92, "shortest_contact_between_layers_Å": 3.7}, "ground_state": {"method": "r²SCAN+rVV10", "program": "dft", "energy_above_hull_meV_per_atom": 84, "magnetic_order": "none"}, "notes_on_the_results": {"notes": ["By an estimate from runs of rigid layers, the crystal would gain 6.1 meV/Å² by sliding its layers to another stacking.", "Where the edges lie is less sure than the gap, since other valleys may come close.", "In HSE06, by the DFT code, at the same positions and without spin–orbit coupling, the layer's gap is 2.30 eV, indirect by 0.68 eV. The crystal's gap in HSE06 is 2.04 eV.", "The remaining notes are on the crystal's structure and ground state.", "The crystal lies 84 meV per atom above another structure of this formula, one from the Materials Project in space group Fddd."]}, "run_times": {"this_property": ["r²SCAN+rVV10 single point, 23 runs (5 atoms): from 4 s to 8 s (both of those: 108 k-points) on 4 vCPUs (AMD EPYC), summing to 2.2 min.", "r²SCAN+rVV10 relaxation in a fixed cell, 2 runs (5 atoms, 36 k-points, cell with vacuum): 7 s (3 steps) and 7 s (4 steps) on 4 vCPUs (AMD EPYC).", "r²SCAN+rVV10 single point with band energies, 2 runs (5 atoms, 36 k-points, cell with vacuum): 10 s (bands at 42 k-points) and 11 s (bands at 52 k-points) on 4 vCPUs (AMD EPYC).", "HSE06 single point with band energies, 2 runs (5 atoms): 13 s (36 k-points, bands at 4 k-points, cell with vacuum) and 16 s (100 k-points, bands at 3 k-points) on 16 vCPUs.", "Together these used 19 vCPU-minutes."]}}